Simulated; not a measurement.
{"formula": "CaSc2Rh3", "space_group": "P4/mmm", "property": "orbital make-up of the electronic states", "method": {"name": "r²SCAN, with Löwdin's projections of the states", "program": "our DFT code", "known_error": "In our tests on 61 crystals, our DFT code and VASP agreed within 0.05 eV on a centre and 1 point on a share nine times in ten, but another choice of orbitals often changes a share by 10 to 60% of itself, and typically moves a centre by 0.1 eV, or by 0.3 for an early metal's d and 0.7 for a metal's p."}, "notes": ["Our DFT code projects the states on free atoms' orbitals, made orthogonal by Löwdin's method, and our own script averages over energy, so counts and shares are approximate.", "A shell's centre is the mean energy of the middle 80% of its filled states, over all its element's atoms, and its marks are the means around their 10% and 90% points. Its count includes its share of the bonds, so a formally empty shell has one too.", "Energies are from the Fermi level, and states are counted down to −12 eV, or −17 for Sc 3d. A shell may have gaps between its marks, so its centre is a mean and needn't be a level. Weight in a distant band can pull a mark far out, and the centre too.", "Densities of states are of both spins, and are converged to about 5%, except beside narrow peaks and in dips. Those at the Fermi level are averaged over about 0.1 eV, so beside a steep edge they take in its tail.", "The rest of the states lies in shells that aren't named, such as most elements' outer s, or in no orbital, as between the atoms. Most metals' empty p shells aren't projected on, so their neighbours' counts and shares take in part of that weight.", "The empty d shell of Ca is projected on for the shares, and not for the counts.", "The d shells of Ca and Sc are wide enough to take in part of the neighbours' states, so their weight in the filled states and at the Fermi level can be too high."], "structure": {"cell": {"a": 3.239, "c": 10.03}, "sites": [["Ca", "1a", 0, 0, 0], ["Sc", "2g", 0, 0, 0.3385], ["Rh", "1d", 0.5, 0.5, 0.5], ["Rh", "2h", 0.5, 0.5, 0.1931]], "relaxed_in": "r²SCAN", "starting_structure": "a calculated one from the Alexandria database"}, "values": {"filled_shells": {"Sc 3d": {"electrons_per_atom": 1.8, "centre_eV": -2.42, "lower_mark_eV": -3.7, "upper_mark_eV": -0.6}, "Rh 4d": {"electrons_per_atom": 8.6, "centre_eV": -2.33, "lower_mark_eV": -3.5, "upper_mark_eV": -1.2}}, "states_at_the_fermi_level_per_eV_per_atom": 0.32, "mean_states_per_eV_per_atom_in_ranges_from_the_fermi_level": {"−1.5 to 0 eV": 0.74, "−0.3 to 0 eV": 0.38, "0 to 0.3 eV": 0.32, "0 to 1.5 eV": 0.49}, "shares_at_the_fermi_level_percent": {"Rh 4d": 29, "Sc 3d": 28, "Ca 3d": 11, "the rest": 32}, "states_at_the_fermi_level_per_eV_per_atom_of_its_element": {"Ca 3d": 0.21, "Sc 3d": 0.27, "Rh 4d": 0.18}}, "ground_state": {"method": "r²SCAN", "program": "our DFT code", "energy_above_hull_meV_per_atom": 3, "magnetic_order": "none"}, "notes_on_the_results": {"notes": ["Within 1.5 eV of the Fermi level the density of states, per eV and atom and averaged over about 0.1 eV, is highest (1.62) at the lower end of that range. Within 1.5 eV of the Fermi level it is lowest (0.26) at +0.30 eV."]}, "run_times": {"this_property": ["Our DFT code, r²SCAN single point with density of states, 2 runs (6 atoms, 484 k-points, 2,800-point k-mesh for the density of states): 26 to 31 s each on 4 vCPUs (AMD EPYC).", "Of these, the runs added for the analysis of the shells (methods run: r²SCAN) used 1.7 vCPU-minutes.", "Of these, the runs added for the analysis of the Fermi level (methods run: r²SCAN) used 2.1 vCPU-minutes.", "A calculation may also rest on runs that weren't added for it."]}}